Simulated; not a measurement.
{"formula": "Y6RuAg5", "space_group": "Cmmm", "property": "plasma frequency and Fermi velocity", "method": {"name": "r²SCAN", "program": "The DFT code and BoltzTraP2 26.3.1", "known_error": "In our tests on 28 metals, its plasma frequencies missed the measured ones by 13% in the median and were mostly too high, most of all in the magnets Fe and FeSn, at 1.7 and 2.6 times the measured."}, "notes": ["BoltzTraP2 interpolated the bands from 6182 irreducible k-points. The sums over the Fermi surface are at 300 K, without spin–orbit coupling. The plasma frequency is Drude's, unscreened. All electrons are taken to have one mean free path λ, which isn't calculated. Correlations that make electrons heavier are left out."], "values": {"plasma_frequency_eV": 4.11, "rms_fermi_velocity_1e5_m_per_s": 4.58, "resistivity_times_mean_free_path_1e-16_ohm_m2": 14.2, "lowest_plasma_frequency_eV": 3.69, "highest_plasma_frequency_eV": 4.42, "resistivity_times_mean_free_path_along_best_axis_1e-16_ohm_m2": 12.7, "resistivity_times_mean_free_path_along_worst_axis_1e-16_ohm_m2": 17.2}, "structure": {"cell": {"a": 5.075, "b": 15.2, "c": 7.176}, "sites": [["Y", "4k", 0, 0, 0.2361], ["Y", "8n", 0, 0.3406, 0.2426], ["Ru", "2b", 0.5, 0, 0], ["Ag", "2c", 0.5, 0, 0.5], ["Ag", "4i", 0, 0.1709, 0], ["Ag", "4j", 0, 0.1678, 0.5]], "relaxed_in": "r²SCAN", "starting_structure": "a calculated one from the Alexandria database"}, "ground_state": {"method": "r²SCAN", "program": "dft", "energy_above_hull_meV_per_atom": 13, "magnetic_order": "none"}, "notes_on_the_results": {"notes": ["The plasma frequency is 4.42 eV along c, 4.18 along a and 3.69 along b, with a root mean square of 4.11. On their own k-mesh, these sums have 0.71 states per eV and atom at the Fermi level.", "The resistivity times λ is 12.7 × 10⁻¹⁶ Ω m² along c, 13.6 along a and 17.2 along b, with a harmonic mean of 14.2."]}, "run_times": {"this_property": ["r²SCAN single point with band energies, 17 runs (12 atoms, 160 k-points): from 11 s (bands at 60 k-points) to 47 s (bands at 1,030 k-points) on 16 vCPUs (AMD EPYC), summing to 9.2 min.", "BoltzTraP2, band interpolation and Boltzmann transport, 5 runs (12 atoms, 9 bands): from 3 s (136 irreducible k-points) to 27 s (2,290 irreducible k-points) on 4 vCPUs (AMD EPYC), summing to 46 s.", "BoltzTraP2, band interpolation and Boltzmann transport (12 atoms, 9 bands, 6,182 irreducible k-points): 2.2 min on 32 vCPUs (Intel Xeon).", "Together these used 3.7 vCPU-hours."]}}